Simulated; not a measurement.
{"pair": "Mg–La", "atomic_numbers": [12, 57], "series": ["Short-range repulsion between Mg and another atom", "Short-range repulsion between La and another atom"], "about": "The energy of two neutral atoms as they're pushed together, over that of the separate atoms in the same method. It sets how an ion scatters and slows in plasma etching, sputtering and implantation. Each value is that of the lowest electronic state found with the nuclei at rest. A real collision can be too fast to stay in that state, and can eject electrons, and in a solid the neighbours change the last few eV.", "method": "All-electron calculations in PySCF, spin-unrestricted, with scalar relativity (spin-free X2C), Gaussian nuclei, density fitting and no spin–orbit coupling. The basis is Dyall's uncontracted all-electron triple-zeta one, to which we added even-tempered diffuse functions, and d and f functions in its gaps. It has no counterpoise correction. Of the functionals, r²SCAN is the main one, and only ωB97M-V has a term for dispersion.", "search": "At each distance r²SCAN searched the spins and the numbers of filled σ, π, δ and φ orbitals, in the like double-zeta basis, with real orbitals and the symmetry C2v. It moved one electron at a time, tried the neighbouring distances' configurations and orbitals, and tried opposite spins on the two atoms. The other methods ranked up to twelve of its configurations within 2 eV of its lowest, in that basis. Its own lowest few and each of theirs were then run in the triple-zeta basis, where each method gives its lowest. They all start from r²SCAN's orbitals, so they can miss a state that it puts higher or lacks, as where Hartree–Fock would part the two spins further, or slide into another of the same symmetry. No solution's stability was tested, so one may be a saddle point, and too high. For each free atom, up to eight within 2 eV were run in every method. A d-block atom was also run from every high-spin filling of its s and d orbitals, and of their hybrids. Under about 100 eV, Hartree–Fock then made a like search of its own for the pair, and gives the lower of its two results. MP2 and CCSD(T) weren't run on that search's states.", "correlated_methods": "CCSD(T) is unrestricted MP2 in the triple-zeta basis, plus the difference between CCSD(T) and MP2 in the double-zeta one, without its highest empty orbitals. For the pair it's the lowest over the configurations that are lowest in r²SCAN, ωB97M-V or MP2. A run with an amplitude over 0.6 has broken down, and isn't counted, for the pair or for an atom. CCSD(T) also needs the same Hartree–Fock determinant in both bases. So under 100 eV it isn't given where a jump in the difference between their MP2 correlation energies suggests otherwise, as at about 0.2% of points. MP2 and CCSD(T) correlate the outer 31 of the 69 electrons, and are given only at distances where a gap still lies between those and the rest. In MP2 tests of four heavy pairs that freeze shallow shells, that raised the repulsion by up to 4% at 20 to 110 eV, and by up to 16% at a few eV.", "formulas": "ZBL, Kr–C and Molière aren't calculations of this pair. They're the general screened Coulomb formulas that simulators of sputtering and implantation use, with the last two on Firsov's screening length, as in SDTrimSP's manual (Mutzke et al., report IPP 2019-02).", "numerical_checks": "A sample of 89 pairs was searched again, about twice as widely. Atoms with open d shells are the hardest to search, and there is one such atom in 39 of those pairs, and two in 14. Of the sample's 1845 distances, the second search was over 0.05 eV lower at 5 (at worst by 0.08 eV, for Mg–La at 2.2 Å, or 4% of its energy of 2.11 eV), and the first at 4 (at worst by 0.12 eV, for Br–Zr at 2 Å, or 7.1% of its energy of -1.67 eV). At 24 test geometries of 12 pairs, a much finer grid, exact integrals on the same density, and dropping fewer nearly dependent functions each moved r²SCAN's repulsion by at most 0.004 eV, and at most 0.7%.", "lab_check": "This sort of pair hasn't been checked against measurements, which we have only for pairs of noble gases. Pairs of noble gases missed our check against 26 curves of 14 pairs, which were fitted to the scattering of fast beams between 1954 and 1974, and mostly come from one review (Leonas, Sov. Phys. Usp. 15, 266 (1973)). At the middles of those curves, from 0.4 to 78 eV, r²SCAN's closest approach is off by a mean 5.4% (the mark was 5%, the signed mean is +3.7% and the worst 13%), CCSD(T)'s by 5.4% and the ZBL formula's by 9.7%. In its changes between pairs, of a mean 0.61 Å, r²SCAN is off by 21% (the mark was a third), with the right sign in 219 of the 222 over 0.1 Å.", "doubts": ["CCSD(T) puts the free La atom's configuration that is lowest in r²SCAN 0.5 eV over another. So the two methods' curves end in unlike atoms, and r²SCAN's last few eV are less sure, as are the formulas' errors against them.", "Some of these results are doubtful; see the notes after them."], "free_atoms_in_r²SCAN": {"Mg": {"spin": 0, "highest_filled_level_eV": -4.82}, "La": {"spin": 3, "highest_filled_level_eV": -2.94, "spin_in_other_methods": {"LDA": 1, "PBE0": 1, "ωB97M-V": 1, "MP2": 1, "CCSD(T)": 1}}}, "energies_eV": [{"distance_Å": 0.25, "r²SCAN": 7184.5, "LDA": 7167.9, "PBE0": 7182.7, "ωB97M-V": 7186.5, "Hartree–Fock": 7199.6, "MP2": 7194.0, "CCSD(T)": 7195.0, "ZBL": 7383.6, "Kr–C": 7164.8, "Molière": 7153.0}, {"distance_Å": 0.3, "r²SCAN": 4776.6, "LDA": 4761.7, "PBE0": 4775.2, "ωB97M-V": 4779.1, "Hartree–Fock": 4791.3, "MP2": 4785.7, "CCSD(T)": 4786.5, "ZBL": 4807.3, "Kr–C": 4689.0, "Molière": 4842.2}, {"distance_Å": 0.35, "r²SCAN": 3280.5, "LDA": 3267.2, "PBE0": 3279.3, "ωB97M-V": 3282.9, "Hartree–Fock": 3295.4, "MP2": 3289.3, "CCSD(T)": 3290.1, "ZBL": 3265.5, "Kr–C": 3195.2, "Molière": 3430.7}, {"distance_Å": 0.4, "r²SCAN": 2299.4, "LDA": 2287.5, "PBE0": 2298.6, "ωB97M-V": 2301.7, "Hartree–Fock": 2314.8, "MP2": 2307.6, "CCSD(T)": 2308.4, "ZBL": 2293.0, "Kr–C": 2245.4, "Molière": 2510.2}, {"distance_Å": 0.45, "r²SCAN": 1658.2, "LDA": 1647.1, "PBE0": 1657.9, "ωB97M-V": 1660.5, "Hartree–Fock": 1674.7, "MP2": 1664.9, "CCSD(T)": 1666.8, "ZBL": 1653.6, "Kr–C": 1617.4, "Molière": 1879.9}, {"distance_Å": 0.5, "r²SCAN": 1232.0, "LDA": 1221.8, "PBE0": 1231.9, "ωB97M-V": 1234.2, "Hartree–Fock": 1248.1, "MP2": 1238.0, "CCSD(T)": 1240.4, "ZBL": 1219.0, "Kr–C": 1189.1, "Molière": 1432.3}, {"distance_Å": 0.6, "r²SCAN": 727.9, "LDA": 720.4, "PBE0": 727.8, "ωB97M-V": 729.3, "Hartree–Fock": 740.3, "MP2": 733.0, "CCSD(T)": 734.0, "ZBL": 697.4, "Kr–C": 675.3, "Molière": 862.2}, {"distance_Å": 0.7, "r²SCAN": 439.8, "LDA": 434.1, "PBE0": 440.1, "ωB97M-V": 441.2, "Hartree–Fock": 450.6, "MP2": 443.8, "CCSD(T)": 444.8, "ZBL": 420.4, "Kr–C": 403.8, "Molière": 536.5}, {"distance_Å": 0.8, "r²SCAN": 271.3, "LDA": 267.3, "PBE0": 272.0, "ωB97M-V": 273.1, "Hartree–Fock": 280.0, "MP2": 274.7, "CCSD(T)": 275.7, "ZBL": 263.4, "Kr–C": 251.1, "Molière": 341.5}, {"distance_Å": 0.9, "r²SCAN": 175.5, "LDA": 172.6, "PBE0": 176.4, "ωB97M-V": 177.3, "Hartree–Fock": 182.6, "MP2": 178.7, "CCSD(T)": 179.4, "ZBL": 170.0, "Kr–C": 160.8, "Molière": 221.0}, {"distance_Å": 1.0, "r²SCAN": 119.9, "LDA": 117.7, "PBE0": 120.8, "ωB97M-V": 121.6, "Hartree–Fock": 125.8, "MP2": 122.9, "CCSD(T)": 123.4, "ZBL": 112.5, "Kr–C": 105.3, "Molière": 144.8}, {"distance_Å": 1.1, "r²SCAN": 85.63, "LDA": 83.7, "PBE0": 86.47, "ωB97M-V": 87.0, "Hartree–Fock": 90.4, "MP2": 88.27, "CCSD(T)": 88.5, "ZBL": 75.93, "Kr–C": 70.16, "Molière": 95.89}, {"distance_Å": 1.2, "r²SCAN": 62.63, "LDA": 60.81, "PBE0": 63.13, "ωB97M-V": 63.61, "Hartree–Fock": 66.37, "MP2": 64.7, "CCSD(T)": 64.77, "ZBL": 52.21, "Kr–C": 47.39, "Molière": 64.02}, {"distance_Å": 1.3, "r²SCAN": 45.53, "LDA": 43.95, "PBE0": 45.82, "ωB97M-V": 46.37, "Hartree–Fock": 48.84, "MP2": 46.97, "CCSD(T)": 47.06, "ZBL": 36.49, "Kr–C": 32.35, "Molière": 43.04}, {"distance_Å": 1.4, "r²SCAN": 32.48, "LDA": 31.12, "PBE0": 32.72, "ωB97M-V": 33.25, "Hartree–Fock": 35.37, "MP2": 33.71, "CCSD(T)": 33.82, "ZBL": 25.89, "Kr–C": 22.27, "Molière": 29.11}, {"distance_Å": 1.5, "r²SCAN": 23.05, "LDA": 21.93, "PBE0": 23.28, "ωB97M-V": 23.73, "Hartree–Fock": 25.54, "MP2": 24.16, "CCSD(T)": 24.21, "ZBL": 18.62, "Kr–C": 15.43, "Molière": 19.79}, {"distance_Å": 1.6, "r²SCAN": 16.34, "LDA": 15.28, "PBE0": 16.55, "ωB97M-V": 16.83, "Hartree–Fock": 18.5, "MP2": 17.19, "CCSD(T)": 17.24, "ZBL": 13.56, "Kr–C": 10.76, "Molière": 13.51}, {"distance_Å": 1.8, "r²SCAN": 8.285, "LDA": 7.507, "PBE0": 8.418, "ωB97M-V": 8.69, "Hartree–Fock": 10.02, "MP2": 8.986, "CCSD(T)": 9.0, "ZBL": 7.446, "Kr–C": 5.298, "Molière": 6.372}, {"distance_Å": 2.0, "r²SCAN": 4.279, "LDA": 3.752, "PBE0": 4.412, "ωB97M-V": 4.716, "Hartree–Fock": 5.712, "MP2": 4.963, "CCSD(T)": 4.953, "ZBL": 4.251, "Kr–C": 2.646, "Molière": 3.042}, {"distance_Å": 2.2, "r²SCAN": 2.107, "LDA": 1.555, "PBE0": 2.118, "ωB97M-V": 2.491, "Hartree–Fock": 3.283, "MP2": 2.774, "CCSD(T)": 2.692, "ZBL": 2.505, "Kr–C": 1.336, "Molière": 1.467}, {"distance_Å": 2.4, "r²SCAN": 0.789, "LDA": 0.326, "PBE0": 0.786, "ωB97M-V": 1.198, "Hartree–Fock": 1.79, "MP2": 1.399, "CCSD(T)": 1.318, "ZBL": 1.514, "Kr–C": 0.68, "Molière": 0.713}, {"distance_Å": 2.6, "r²SCAN": 0.054, "LDA": -0.312, "PBE0": 0.065, "ωB97M-V": 0.479, "Hartree–Fock": 0.881, "MP2": 0.695, "CCSD(T)": 0.569, "ZBL": 0.933, "Kr–C": 0.349, "Molière": 0.349}, {"distance_Å": 2.8, "r²SCAN": -0.344, "LDA": -0.601, "PBE0": -0.301, "ωB97M-V": 0.099, "Hartree–Fock": 0.378, "MP2": 0.336, "CCSD(T)": 0.182, "ZBL": 0.584, "Kr–C": 0.18, "Molière": 0.172}], "closest_approach": {"about": "The turning point of a head-on collision with that energy in the centre-of-mass frame, by interpolating each method's energies.", "values": [{"energy_eV": 1, "distance_Å": {"r²SCAN": 2.359, "LDA": 2.276, "PBE0": 2.359, "ωB97M-V": 2.444, "Hartree–Fock": 2.567, "MP2": 2.497, "CCSD(T)": 2.471, "ZBL": 2.571, "Kr–C": 2.286, "Molière": 2.306}, "formulas'_errors_in_%_of_r²SCAN's_distance": {"ZBL": 9.0, "Kr–C": -3.1, "Molière": -2.3}, "of_the_methods_but_Hartree–Fock": {"spread_in_%_of_r²SCAN's_distance": 9.4, "against_ZBL": "all stop the atoms closer together"}}, {"energy_eV": 3, "distance_Å": {"r²SCAN": 2.105, "LDA": 2.057, "PBE0": 2.11, "ωB97M-V": 2.144, "Hartree–Fock": 2.231, "MP2": 2.175, "CCSD(T)": 2.166, "ZBL": 2.131, "Kr–C": 1.964, "Molière": 2.004}, "formulas'_errors_in_%_of_r²SCAN's_distance": {"ZBL": 1.2, "Kr–C": -6.7, "Molière": -4.8}, "of_the_methods_but_Hartree–Fock": {"spread_in_%_of_r²SCAN's_distance": 5.6, "against_ZBL": "they disagree on the sign"}}, {"energy_eV": 10, "distance_Å": {"r²SCAN": 1.744, "LDA": 1.718, "PBE0": 1.748, "ωB97M-V": 1.756, "Hartree–Fock": 1.801, "MP2": 1.766, "CCSD(T)": 1.766, "ZBL": 1.7, "Kr–C": 1.62, "Molière": 1.68}, "formulas'_errors_in_%_of_r²SCAN's_distance": {"ZBL": -2.5, "Kr–C": -7.1, "Molière": -3.7}, "of_the_methods_but_Hartree–Fock": {"spread_in_%_of_r²SCAN's_distance": 2.8, "against_ZBL": "all stop the atoms farther apart"}}, {"energy_eV": 30, "distance_Å": {"r²SCAN": 1.423, "LDA": 1.411, "PBE0": 1.426, "ωB97M-V": 1.431, "Hartree–Fock": 1.451, "MP2": 1.435, "CCSD(T)": 1.436, "ZBL": 1.357, "Kr–C": 1.32, "Molière": 1.392}, "formulas'_errors_in_%_of_r²SCAN's_distance": {"ZBL": -4.7, "Kr–C": -7.3, "Molière": -2.2}, "of_the_methods_but_Hartree–Fock": {"spread_in_%_of_r²SCAN's_distance": 1.8, "against_ZBL": "all stop the atoms farther apart"}}, {"energy_eV": 100, "distance_Å": {"r²SCAN": 1.053, "LDA": 1.047, "PBE0": 1.055, "ωB97M-V": 1.057, "Hartree–Fock": 1.069, "MP2": 1.061, "CCSD(T)": 1.062, "ZBL": 1.029, "Kr–C": 1.012, "Molière": 1.09}, "formulas'_errors_in_%_of_r²SCAN's_distance": {"ZBL": -2.2, "Kr–C": -3.8, "Molière": 3.5}, "of_the_methods_but_Hartree–Fock": {"spread_in_%_of_r²SCAN's_distance": 1.5, "against_ZBL": "all stop the atoms farther apart"}}, {"energy_eV": 300, "distance_Å": {"r²SCAN": 0.778, "LDA": 0.775, "PBE0": 0.779, "ωB97M-V": 0.78, "Hartree–Fock": 0.785, "MP2": 0.781, "CCSD(T)": 0.782, "ZBL": 0.771, "Kr–C": 0.762, "Molière": 0.829}, "formulas'_errors_in_%_of_r²SCAN's_distance": {"ZBL": -0.9, "Kr–C": -2.1, "Molière": 6.6}, "of_the_methods_but_Hartree–Fock": {"spread_in_%_of_r²SCAN's_distance": 0.8, "against_ZBL": "all stop the atoms farther apart"}}, {"energy_eV": 1000, "distance_Å": {"r²SCAN": 0.538, "LDA": 0.537, "PBE0": 0.538, "ωB97M-V": 0.539, "Hartree–Fock": 0.541, "MP2": 0.539, "CCSD(T)": 0.54, "ZBL": 0.534, "Kr–C": 0.529, "Molière": 0.57}, "formulas'_errors_in_%_of_r²SCAN's_distance": {"ZBL": -0.8, "Kr–C": -1.6, "Molière": 5.9}, "of_the_methods_but_Hartree–Fock": {"spread_in_%_of_r²SCAN's_distance": 0.6, "against_ZBL": "all stop the atoms farther apart"}}, {"energy_eV": 3000, "distance_Å": {"r²SCAN": 0.3623, "LDA": 0.3617, "PBE0": 0.3623, "ωB97M-V": 0.3624, "Hartree–Fock": 0.363, "MP2": 0.3627, "CCSD(T)": 0.3627, "ZBL": 0.3616, "Kr–C": 0.3587, "Molière": 0.3709}, "formulas'_errors_in_%_of_r²SCAN's_distance": {"ZBL": -0.2, "Kr–C": -1.0, "Molière": 2.4}, "of_the_methods_but_Hartree–Fock": {"spread_in_%_of_r²SCAN's_distance": 0.3, "against_ZBL": "all stop the atoms farther apart"}}]}, "momentum_transfer_cross_section": {"about": "The classical scattering integral of 1 − cos θ over the impact area, at that energy in the centre-of-mass frame, by our own quadrature. A calculated curve counts only where it's positive, so the pair's attraction is left out. The nuclear stopping is the energy that the moving atom loses to one at rest, integrated over the impact area, and so is that area times half its loss in a head-on collision. It's for the elements' mean masses, and leaves out electronic stopping.", "values": [{"energy_eV": 100, "area_Å²": {"r²SCAN": 4.3, "LDA": 4.25, "PBE0": 4.32, "ωB97M-V": 4.33, "Hartree–Fock": 4.43, "MP2": 4.36, "CCSD(T)": 4.37, "ZBL": 3.95, "Kr–C": 3.81, "Molière": 4.35}, "formulas'_errors_in_%_of_r²SCAN's_area": {"ZBL": -8.3, "Kr–C": -11.5, "Molière": 1.1}, "nuclear_stopping": {"Mg on La": {"energy_in_the_laboratory_eV": 117, "eV_Å²": {"r²SCAN": 128.0, "ZBL": 118.0}}, "La on Mg": {"energy_in_the_laboratory_eV": 672, "eV_Å²": {"r²SCAN": 732.0, "ZBL": 672.0}}}}, {"energy_eV": 300, "area_Å²": {"r²SCAN": 2.35, "LDA": 2.33, "PBE0": 2.35, "ωB97M-V": 2.36, "Hartree–Fock": 2.39, "MP2": 2.37, "CCSD(T)": 2.37, "ZBL": 2.29, "Kr–C": 2.23, "Molière": 2.63}, "formulas'_errors_in_%_of_r²SCAN's_area": {"ZBL": -2.5, "Kr–C": -5.0, "Molière": 12.0}, "nuclear_stopping": {"Mg on La": {"energy_in_the_laboratory_eV": 352, "eV_Å²": {"r²SCAN": 210.0, "ZBL": 204.0}}, "La on Mg": {"energy_in_the_laboratory_eV": 2015, "eV_Å²": {"r²SCAN": 1200.0, "ZBL": 1170.0}}}}, {"energy_eV": 1000, "area_Å²": {"r²SCAN": 1.17, "LDA": 1.17, "PBE0": 1.17, "ωB97M-V": 1.18, "Hartree–Fock": 1.19, "MP2": 1.18, "CCSD(T)": 1.18, "ZBL": 1.15, "Kr–C": 1.12, "Molière": 1.33}, "formulas'_errors_in_%_of_r²SCAN's_area": {"ZBL": -2.3, "Kr–C": -4.2, "Molière": 13.0}, "nuclear_stopping": {"Mg on La": {"energy_in_the_laboratory_eV": 1175, "eV_Å²": {"r²SCAN": 350.0, "ZBL": 342.0}}, "La on Mg": {"energy_in_the_laboratory_eV": 6715, "eV_Å²": {"r²SCAN": 2000.0, "ZBL": 1950.0}}}}, {"energy_eV": 3000, "area_Å²": {"r²SCAN": 0.555, "LDA": 0.553, "PBE0": 0.555, "ωB97M-V": 0.556, "Hartree–Fock": 0.559, "MP2": 0.557, "CCSD(T)": 0.557, "ZBL": 0.553, "Kr–C": 0.544, "Molière": 0.609}, "formulas'_errors_in_%_of_r²SCAN's_area": {"ZBL": -0.5, "Kr–C": -2.0, "Molière": 9.6}, "nuclear_stopping": {"Mg on La": {"energy_in_the_laboratory_eV": 3525, "eV_Å²": {"r²SCAN": 496.0, "ZBL": 494.0}}, "La on Mg": {"energy_in_the_laboratory_eV": 20145, "eV_Å²": {"r²SCAN": 2840.0, "ZBL": 2820.0}}}}]}, "electronic_states": {"about": "In r²SCAN. The screening is the energy as a share of the bare nuclei's repulsion. The spin is the excess of electrons with one spin over those with the other, or 2S. Where S² is well over S(S + 1), the determinant mixes several spin states, and its spin needn't be the true ground state's. Other methods' spins are given where their lowest configuration's differs. A dipole is positive if the second atom's end is. The next configuration's energy is over the lowest's, and is given only where one that was run lies within 1 eV. It has to differ in its numbers of σ, π, δ or φ electrons, or of doubly filled orbitals.", "values": [{"distance_Å": 0.25, "screening": 0.182, "electrons": "27 σ, 29 π, 12 δ, 1 φ", "spin": 3, "S²": 3.75, "highest_filled_level_eV": -2.87, "dipole_D": -1.01, "next_configuration_eV": 0.09, "starts_tried": 27}, {"distance_Å": 0.3, "screening": 0.145, "electrons": "27 σ, 30 π, 12 δ", "spin": 3, "S²": 3.76, "highest_filled_level_eV": -3.13, "dipole_D": -1.47, "next_configuration_eV": 0.31, "starts_tried": 16}, {"distance_Å": 0.35, "screening": 0.117, "electrons": "27 σ, 30 π, 12 δ", "spin": 3, "S²": 3.76, "highest_filled_level_eV": -2.98, "dipole_D": -2.22, "next_configuration_eV": 0.41, "starts_tried": 18}, {"distance_Å": 0.4, "screening": 0.0934, "electrons": "27 σ, 30 π, 12 δ", "spin": 3, "S²": 3.76, "highest_filled_level_eV": -3.35, "dipole_D": -3.17, "starts_tried": 16}, {"distance_Å": 0.45, "screening": 0.0758, "electrons": "28 σ, 29 π, 12 δ", "spin": 1, "S²": 0.77, "highest_filled_level_eV": -2.67, "dipole_D": -1.33, "spin_in_other_methods": {"Hartree–Fock": 3}, "next_configuration_eV": 0.51, "starts_tried": 17}, {"distance_Å": 0.5, "screening": 0.0625, "electrons": "28 σ, 29 π, 12 δ", "spin": 1, "S²": 0.77, "highest_filled_level_eV": -2.52, "dipole_D": -0.4, "spin_in_other_methods": {"Hartree–Fock": 3}, "next_configuration_eV": 0.5, "starts_tried": 23}, {"distance_Å": 0.6, "screening": 0.0443, "electrons": "30 σ, 29 π, 10 δ", "spin": 3, "S²": 3.76, "highest_filled_level_eV": -3.83, "dipole_D": 3.04, "spin_in_other_methods": {"LDA": 1}, "next_configuration_eV": 0.2, "starts_tried": 18}, {"distance_Å": 0.7, "screening": 0.0313, "electrons": "29 σ, 30 π, 10 δ", "spin": 5, "S²": 8.76, "highest_filled_level_eV": -3.22, "dipole_D": 1.8, "spin_in_other_methods": {"LDA": 3, "PBE0": 3, "ωB97M-V": 3, "MP2": 3, "CCSD(T)": 3}, "next_configuration_eV": 0.08, "starts_tried": 24}, {"distance_Å": 0.8, "screening": 0.022, "electrons": "29 σ, 30 π, 10 δ", "spin": 5, "S²": 8.76, "highest_filled_level_eV": -3.3, "dipole_D": 3.45, "spin_in_other_methods": {"ωB97M-V": 3}, "next_configuration_eV": 0.55, "starts_tried": 17}, {"distance_Å": 0.9, "screening": 0.016, "electrons": "29 σ, 30 π, 10 δ", "spin": 5, "S²": 8.76, "highest_filled_level_eV": -3.28, "dipole_D": 4.4, "next_configuration_eV": 0.67, "starts_tried": 17}, {"distance_Å": 1.0, "screening": 0.0122, "electrons": "29 σ, 30 π, 10 δ", "spin": 5, "S²": 8.76, "highest_filled_level_eV": -3.21, "dipole_D": 4.77, "next_configuration_eV": 0.55, "starts_tried": 17}, {"distance_Å": 1.1, "screening": 0.00956, "electrons": "29 σ, 30 π, 10 δ", "spin": 5, "S²": 8.75, "highest_filled_level_eV": -3.16, "dipole_D": 4.61, "spin_in_other_methods": {"LDA": 3, "ωB97M-V": 3, "CCSD(T)": 3}, "next_configuration_eV": 0.29, "starts_tried": 20}, {"distance_Å": 1.2, "screening": 0.00763, "electrons": "29 σ, 30 π, 10 δ", "spin": 5, "S²": 8.75, "highest_filled_level_eV": -3.16, "dipole_D": 3.97, "spin_in_other_methods": {"LDA": 3, "PBE0": 3, "ωB97M-V": 3, "CCSD(T)": 3}, "next_configuration_eV": 0.06, "starts_tried": 23}, {"distance_Å": 1.3, "screening": 0.00601, "electrons": "30 σ, 30 π, 9 δ", "spin": 3, "S²": 3.86, "highest_filled_level_eV": -3.71, "dipole_D": 4.12, "spin_in_other_methods": {"Hartree–Fock": 5}, "next_configuration_eV": 0.29, "starts_tried": 22}, {"distance_Å": 1.4, "screening": 0.00462, "electrons": "30 σ, 30 π, 9 δ", "spin": 3, "S²": 3.88, "highest_filled_level_eV": -3.34, "dipole_D": 4.19, "next_configuration_eV": 0.59, "starts_tried": 15}, {"distance_Å": 1.5, "screening": 0.00351, "electrons": "30 σ, 30 π, 9 δ", "spin": 3, "S²": 3.9, "highest_filled_level_eV": -3.15, "dipole_D": 4.35, "spin_in_other_methods": {"LDA": 1, "ωB97M-V": 1, "CCSD(T)": 1}, "next_configuration_eV": 0.28, "starts_tried": 21}, {"distance_Å": 1.6, "screening": 0.00265, "electrons": "30 σ, 30 π, 9 δ", "spin": 3, "S²": 3.92, "highest_filled_level_eV": -3.07, "dipole_D": 4.52, "spin_in_other_methods": {"LDA": 1, "PBE0": 1, "ωB97M-V": 1, "MP2": 1, "CCSD(T)": 1}, "next_configuration_eV": 0.1, "starts_tried": 19}, {"distance_Å": 1.8, "screening": 0.00151, "electrons": "30 σ, 31 π, 8 δ", "spin": 1, "S²": 0.85, "highest_filled_level_eV": -3.06, "dipole_D": 4.45, "spin_in_other_methods": {"Hartree–Fock": 3}, "next_configuration_eV": 0.04, "starts_tried": 19}, {"distance_Å": 2.0, "screening": 0.000869, "electrons": "30 σ, 31 π, 8 δ", "spin": 1, "S²": 0.85, "highest_filled_level_eV": -2.92, "dipole_D": 4.54, "spin_in_other_methods": {"Hartree–Fock": 3}, "next_configuration_eV": 0.01, "starts_tried": 19}, {"distance_Å": 2.2, "screening": 0.000471, "electrons": "30 σ, 30 π, 9 δ", "spin": 3, "S²": 3.92, "highest_filled_level_eV": -2.63, "dipole_D": 4.46, "next_configuration_eV": 0.01, "starts_tried": 19}, {"distance_Å": 2.4, "screening": 0.000192, "electrons": "31 σ, 30 π, 8 δ", "spin": 3, "S²": 3.85, "highest_filled_level_eV": -3.01, "dipole_D": 2.51, "next_configuration_eV": 0.1, "starts_tried": 19}, {"distance_Å": 2.6, "screening": 1.44e-05, "electrons": "31 σ, 30 π, 8 δ", "spin": 3, "S²": 3.79, "highest_filled_level_eV": -3.06, "dipole_D": 1.32, "next_configuration_eV": 0.19, "starts_tried": 18}, {"distance_Å": 2.8, "screening": -9.79e-05, "electrons": "31 σ, 30 π, 8 δ", "spin": 3, "S²": 3.76, "highest_filled_level_eV": -3.14, "dipole_D": 1.04, "next_configuration_eV": 0.29, "starts_tried": 19}]}, "convergence_with_the_basis": [{"distance_Å": 0.35, "r²SCAN_eV": {"double_zeta": 3325.7, "triple_zeta": 3280.5, "quadruple_zeta": 3268.4}, "triple_over_quadruple_in_%": 0.4}, {"distance_Å": 0.8, "r²SCAN_eV": {"double_zeta": 275.4, "triple_zeta": 271.3, "quadruple_zeta": 270.7}, "triple_over_quadruple_in_%": 0.2}, {"distance_Å": 1.4, "r²SCAN_eV": {"double_zeta": 32.8, "triple_zeta": 32.48, "quadruple_zeta": 32.37}, "triple_over_quadruple_in_%": 0.3}, {"distance_Å": 2.2, "r²SCAN_eV": {"double_zeta": 2.118, "triple_zeta": 2.107, "quadruple_zeta": 2.098}, "triple_over_quadruple_in_%": 0.4}], "against_VASP": {"about": "How close VASP's PAW files can come. These are other runs than those above: r²SCAN without spin and with Fermi smearing of 0.3 eV, for the pair and its atoms, so that both codes treat spin and occupations alike. The values are free energies. VASP had its PBE-made files, a cubic box of 11 Å and the stated cutoff. Its error is against PySCF with all electrons, and includes those of its frozen cores, its overlapping spheres, its cutoff and its box, and that of PySCF's basis. The box's reached 3.5% in tests with Cs, at 3 eV. VASP's error is given as a percentage only where the all-electron repulsion is over 3 eV. A null is a run that didn't converge or finish, as VASP's may not where its spheres overlap far.", "values": [{"distance_Å": 0.9, "all_electrons_eV": 176.5, "VASP_eV": {"Mg and La_s at 400 eV": 76.27, "Mg_pv and La at 500 eV": 170.6, "Mg_sv_GW and La_GW at 900 eV": 167.5}, "error_in_%": {"Mg and La_s at 400 eV": -56.8, "Mg_pv and La at 500 eV": -3.3, "Mg_sv_GW and La_GW at 900 eV": -5.1}}, {"distance_Å": 1.0, "all_electrons_eV": 120.7, "VASP_eV": {"Mg and La_s at 400 eV": 59.15, "Mg_pv and La at 500 eV": 124.5, "Mg_sv_GW and La_GW at 900 eV": 117.2}, "error_in_%": {"Mg and La_s at 400 eV": -51.0, "Mg_pv and La at 500 eV": 3.2, "Mg_sv_GW and La_GW at 900 eV": -2.9}}, {"distance_Å": 1.1, "all_electrons_eV": 86.21, "VASP_eV": {"Mg and La_s at 400 eV": 46.73, "Mg_pv and La at 500 eV": 91.01, "Mg_sv_GW and La_GW at 900 eV": 84.49}, "error_in_%": {"Mg and La_s at 400 eV": -45.8, "Mg_pv and La at 500 eV": 5.6, "Mg_sv_GW and La_GW at 900 eV": -2.0}}, {"distance_Å": 1.2, "all_electrons_eV": 63.03, "VASP_eV": {"Mg and La_s at 400 eV": 37.27, "Mg_pv and La at 500 eV": 65.94, "Mg_sv_GW and La_GW at 900 eV": 62.16}, "error_in_%": {"Mg and La_s at 400 eV": -40.9, "Mg_pv and La at 500 eV": 4.6, "Mg_sv_GW and La_GW at 900 eV": -1.4}}, {"distance_Å": 1.3, "all_electrons_eV": 45.94, "VASP_eV": {"Mg and La_s at 400 eV": 29.67, "Mg_pv and La at 500 eV": 47.09, "Mg_sv_GW and La_GW at 900 eV": 45.59}, "error_in_%": {"Mg and La_s at 400 eV": -35.4, "Mg_pv and La at 500 eV": 2.5, "Mg_sv_GW and La_GW at 900 eV": -0.8}}, {"distance_Å": 1.4, "all_electrons_eV": 32.86, "VASP_eV": {"Mg and La_s at 400 eV": 23.38, "Mg_pv and La at 500 eV": 33.33, "Mg_sv_GW and La_GW at 900 eV": 32.75}, "error_in_%": {"Mg and La_s at 400 eV": -28.9, "Mg_pv and La at 500 eV": 1.4, "Mg_sv_GW and La_GW at 900 eV": -0.3}}, {"distance_Å": 1.5, "all_electrons_eV": 23.23, "VASP_eV": {"Mg and La_s at 400 eV": 18.16, "Mg_pv and La at 500 eV": 23.55, "Mg_sv_GW and La_GW at 900 eV": 23.19}, "error_in_%": {"Mg and La_s at 400 eV": -21.8, "Mg_pv and La at 500 eV": 1.4, "Mg_sv_GW and La_GW at 900 eV": -0.2}}, {"distance_Å": 1.6, "all_electrons_eV": 16.37, "VASP_eV": {"Mg and La_s at 400 eV": 13.9, "Mg_pv and La at 500 eV": 16.64, "Mg_sv_GW and La_GW at 900 eV": 16.37}, "error_in_%": {"Mg and La_s at 400 eV": -15.1, "Mg_pv and La at 500 eV": 1.6, "Mg_sv_GW and La_GW at 900 eV": 0.0}}, {"distance_Å": 1.8, "all_electrons_eV": 8.221, "VASP_eV": {"Mg and La_s at 400 eV": 7.798, "Mg_pv and La at 500 eV": 8.363, "Mg_sv_GW and La_GW at 900 eV": 8.245}, "error_in_%": {"Mg and La_s at 400 eV": -5.1, "Mg_pv and La at 500 eV": 1.7, "Mg_sv_GW and La_GW at 900 eV": 0.3}}, {"distance_Å": 2.0, "all_electrons_eV": 4.188, "VASP_eV": {"Mg and La_s at 400 eV": 4.159, "Mg_pv and La at 500 eV": 4.268, "Mg_sv_GW and La_GW at 900 eV": 4.224}, "error_in_%": {"Mg and La_s at 400 eV": -0.7, "Mg_pv and La at 500 eV": 1.9, "Mg_sv_GW and La_GW at 900 eV": 0.9}}, {"distance_Å": 2.2, "all_electrons_eV": 2.039, "VASP_eV": {"Mg and La_s at 400 eV": 2.053, "Mg_pv and La at 500 eV": 2.101, "Mg_sv_GW and La_GW at 900 eV": 2.079}}]}, "notes_on_the_results": {"doubts": ["At 2.4 Å a coupled-cluster amplitude is over 0.25, so one determinant describes the pair poorly, and MP2 and CCSD(T) are less sure there."]}, "run_times": ["a free atom's levels in PySCF, in r²SCAN and then Hartree–Fock, to choose its frozen core, 2 runs (1 atoms): 2 to 38 s each on 16 vCPUs (AMD EPYC).", "all-electron runs of a free atom in PySCF: a search of its configurations in r²SCAN, and then LDA, PBE0, ωB97M-V, Hartree–Fock, MP2 and CCSD(T), 2 runs (1 atoms): 10 to 257 s each on 16 vCPUs (AMD EPYC).", "all-electron runs of the pair at each distance in PySCF: a search of its configurations in r²SCAN, and then LDA, PBE0, ωB97M-V, Hartree–Fock, MP2 and CCSD(T) (2 atoms): 6,456 s on 32 vCPUs (Intel Xeon).", "a search of the pair's configurations, in all-electron Hartree–Fock in PySCF (2 atoms): 6,251 s on 16 vCPUs (AMD EPYC).", "all-electron runs of a free atom in PySCF, from each high-spin filling of its s and d orbitals: r²SCAN, LDA, PBE0, ωB97M-V, Hartree–Fock, MP2 and CCSD(T) (1 atoms): 652 s on 16 vCPUs (Intel Xeon).", "a wider search of the pair's configurations, in all-electron r²SCAN in PySCF (2 atoms): 1,425 s on 32 vCPUs (Intel Xeon).", "all-electron r²SCAN single points without spin in PySCF, of the pair and its atoms (2 atoms): 106 s on 16 vCPUs (AMD EPYC)."]}